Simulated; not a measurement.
{"formula": "Ti4Pd5Zn", "space_group": "P4/mmm", "property": "altermagnetism and spin splitting", "method": {"name": "r²SCAN", "program": "dft", "known_error": "Its classing of a given order agreed with a second analysis for all 137 antiferromagnets in our tests, so it is as sure as the calculated order and structure."}, "notes": ["In the calculated order, spins are parallel out to 2.84 Å, and opposed in all of the Ti1–Ti1 pairs at 3.85 Å and in all of the Ti1–Ti2 pairs at 3.85 Å. An element's sites are numbered as they come in the structure. The real crystal's pattern can be another.", "The remaining notes are on the crystal's structure and ground state.", "r²SCAN can give a metal moments that are too large, or that the real one lacks, and can choose the wrong order."], "caution": "The crystal's structure or ground state is in some doubt; see the notes after the results.", "structure": {"cell": {"a": 2.838, "c": 18.8}, "sites": [["Ti", "2g", 0, 0, 0.1023], ["Ti", "2g", 0, 0, 0.3071], ["Pd", "1c", 0.5, 0.5, 0], ["Pd", "2h", 0.5, 0.5, 0.2045], ["Pd", "2h", 0.5, 0.5, 0.4076], ["Zn", "1b", 0, 0, 0.5]], "relaxed_in": "r²SCAN", "starting_structure": "a calculated one from the Alexandria database"}, "values": {"is_altermagnet": false, "largest_spin_moment_within_a_sphere_μB": 0.65}, "ground_state": {"method": "r²SCAN", "program": "dft", "energy_above_hull_meV_per_atom": 27, "magnetic_order": "antiferromagnetic", "kind_of_order_is_decided_in_this_method": false}, "notes_on_the_results": {"notes": ["It isn't an altermagnet, since an inversion takes one spin's atoms to the other's, which makes the two spins' bands the same at every k-point. None of the orders that were searched is one.", "The remaining notes are on the crystal's structure and ground state.", "The magnetic order is undecided, since the lowest states are too close to rank with confidence."]}}